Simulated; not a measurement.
{"formula": "CuCo4GaSe8", "space_group": "F-43m", "property": "band gap under pressure", "method": {"name": "r²SCAN, from cells of slightly less and more volume with the shape and atoms relaxed, at 0 K", "program": "dft", "known_error": "In our tests of r²SCAN on nine mostly stiff crystals without moments, the gap's dE/d ln V was on average 1.0 eV from the measured one and its dE/dP 7 meV per GPa, though a soft crystal's error per GPa can be many times that."}, "notes": ["The remaining notes are on the crystal's structure and ground state.", "r²SCAN puts Cu's and Ag's filled d levels too high, so such a compound's gap is typically 0.6 to 1.1 eV too narrow, and can close."], "caution": "Some of these results are doubtful; see the notes after them.", "values": {"gap_slope_with_pressure_meV_per_GPa": -0.4, "gap_slope_with_log_volume_eV": 0.04, "least_direct_gap_slope_with_log_volume_eV": -0.88, "hydrostatic_bulk_modulus_GPa": 96.9}, "structure": {"cell": {"a": 10.076}, "sites": [["Cu", "4a", 0, 0, 0], ["Co", "16e", 0.6278, 0.6278, 0.6278], ["Ga", "4c", 0.25, 0.25, 0.25], ["Se", "16e", 0.3888, 0.3888, 0.3888], ["Se", "16e", 0.8617, 0.8617, 0.8617]], "relaxed_in": "r²SCAN", "starting_structure": "a guess, made by putting other elements into another crystal's structure, and relaxing or resizing it with learned potentials"}, "ground_state": {"method": "r²SCAN", "program": "dft", "energy_above_hull_meV_per_atom": 8, "band_gap_eV": 0.42, "magnetic_order": "none"}, "notes_on_the_results": {"notes": ["With 2% less and more volume (steps of 0.02 in ln V), and the shape and atoms relaxed, the pressure changes by +2.03 and −1.84 GPa, which is a bulk modulus of 96.9 GPa.", "The r²SCAN gap changes by −1 meV when squeezed and by +1 meV when stretched, so dE/d ln V is 0.04 eV and dE/dP is −0.4 meV per GPa.", "The least direct gap changes by +18 meV when squeezed and by −17 meV when stretched, so its dE/d ln V is −0.88 eV and its dE/dP is 9.1 meV per GPa.", "A slope of under 1 eV in the volume is within the method's error, so even its sign is unsure."]}, "run_times": {"this_property": ["r²SCAN relaxation in a fixed cell, 3 runs (14 atoms, 6×6×6 k-mesh): from 14 s (2 steps) to 16 s (3 steps) on 16 vCPUs (AMD EPYC), summing to 46 s.", "r²SCAN single point with band energies, 3 runs (14 atoms, 5×5×5 k-mesh, bands at 10 k-points): 17 to 18 s each on 4 vCPUs (AMD EPYC), summing to 52 s.", "Together these used 16 vCPU-minutes."]}}